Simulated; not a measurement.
{"formula": "PbTiO3", "space_group": "P2_1/c", "property": "effective masses", "method": {"name": "r²SCAN without spin–orbit coupling or phonons, as the bare bands' conductivity masses, averaged over each edge's carriers at 300 K", "program": "The DFT code and BoltzTraP2 26.3.1", "known_error": "Without spin–orbit coupling, masses in compounds of Tl, Pb, Bi, Po or At can be far off, and in our tests on two lead chalcogenides were about four times the measured ones or more."}, "notes": ["A carrier's mass is the harmonic mean over directions.", "The distance to the next band is the least at one k-point, among the states within 0.1 eV of the edge.", "Spin–orbit coupling on its heavy atoms can change the masses markedly.", "Coordinates of k are in the reciprocal axes of the conventional cell.", "The remaining notes are on the crystal's structure and ground state.", "The gap in r²SCAN is typically 20 to 30% too narrow, by our tests.", "With spin–orbit coupling a gap in r²SCAN is usually too narrow, so it needn't be nearer the real one than the gap without."], "caution": "The crystal's structure or ground state is in some doubt; see the notes after the results.", "structure": {"cell": {"a": 7.56, "b": 6.72, "c": 6.777, "beta": 113.45}, "sites": [["Pb", "4e", 0.0996, 0.2441, 0.0085], ["Ti", "4e", 0.3326, 0.631, 0.9206], ["O", "4e", 0.0609, 0.5485, 0.8186], ["O", "4e", 0.2968, 0.7395, 0.6565], ["O", "4e", 0.388, 0.1417, 0.4399]], "relaxed_in": "r²SCAN", "starting_structure": "a calculated one from the Alexandria database"}, "values": {"electron_mass_mₑ": 0.99, "electron_masses_by_direction_mₑ": {"at 7° from c": 0.66, "along b": 1.3, "at 7° from the normal to the bc plane": 1.4}, "electron_density_of_states_mass_mₑ": 0.9, "effective_density_of_conduction_states_at_300_K_per_cm3": 2.1e+19, "conduction_bottom_at": "zone-boundary point k = (0.5, 0, 0)", "distance_to_the_next_conduction_band_eV": 0.21, "hole_mass_mₑ": 1.3, "hole_masses_by_direction_mₑ": {"along b": 0.93, "at 6° from c": 1.1, "at 6° from the normal to the bc plane": 3.8}, "hole_density_of_states_mass_mₑ": 1.9, "effective_density_of_valence_states_at_300_K_per_cm3": 6.8e+19, "valence_top_at": "Γ", "distance_to_the_next_valence_band_eV": 0.0}, "ground_state": {"method": "r²SCAN", "program": "dft", "energy_above_hull_meV_per_atom": 123, "magnetic_order": "none"}, "notes_on_the_results": {"notes": ["The remaining notes are on the crystal's structure and ground state.", "The crystal lies 123 meV per atom above another structure of this formula, a measured one (COD 2107521) in space group P4mm."]}, "run_times": {"this_property": ["r²SCAN single point with band energies, 5 runs (20 atoms, 36 k-points): from 13 s (bands at 56 k-points) to 61 s (bands at 320 k-points) on 16 vCPUs, summing to 2.6 min.", "BoltzTraP2, band interpolation and Boltzmann transport (20 atoms, 8 bands, 563 irreducible k-points): 6 s on 4 vCPUs (AMD EPYC).", "Together these used 42 vCPU-minutes."]}}